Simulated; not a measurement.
{"material": "amorphous SiO₂/largely crystalline HfO₂ with an oxide layer of 75% Ce and 25% Dy", "family": "dipole layers between amorphous silica and largely crystalline hafnia", "design": {"dopant": "Ce", "codopant": "Dy", "share": 25}, "added_cations_1e14_per_cm2": {"Ce": 5.44, "Dy": 1.81}, "method": "Learned potentials made this structure. NEP89 quenched the two films, and PET-MAD relaxed them, and then, with every mass set to 25 u, melted the middle of the stack at 5000 K, held it at 3200 K for 4.5 ps, cooled it to 1400 K in 9 ps and then to 100 K, and relaxed it. r²SCAN in our DFT code at 500 eV (PAW, Γ point, dipole correction) then relaxed it for up to 12 steps, towards 0.12 eV/Å. Atoms tagged 0 stayed where the potentials put them, and those tagged 2 moved as one body. The undoped stacks' and crystalline oxides' values were calculated beforehand in our DFT code, with the same PAW files. A threshold shift is the vacuum step of a blank, which is the same stack with a layer of HfO₂, less this stack's. The learned potential is poor for open 4f shells, so it melted Y in place of Dy, and only the DFT relaxation tells the two apart. There Dy is trivalent, with its 4f electrons held in the core, so their levels are left out of the gap.", "check_against_measurements": "This method missed its check: for six elements, differences between mean shifts were 0.32 V off, where 0.25 was allowed and predicting no change gives 0.44. That supports a large change's direction, and not its size. The other quantities are unchecked. No measured shift was compared for Ce. Measured with Dy alone, in other stacks: about −0.25 V from a 1 nm cap, of which an unknown share reached the interface (Van Elshocht et al., Journal of Vacuum Science and Technology B 27, 209, 2009).", "limits": "There is no silicon channel, gate metal or fixed charge, and the layer was put at the interface by hand. The potentials have no explicit long-range electrostatics. PET-MAD's energies favour large dipoles more than r²SCAN's do, so it probably exaggerates differences between layers. The slab's free faces can set its gap. The melt's height is fixed by an assumed volume for each oxide, which the added thickness mostly repeats.", "note": "This is one small glass. Its step scatters from glass to glass by 0.6 to 1.2 V, depending on the layer, so only the mean of many is a prediction. A state's shares are as our DFT code divides it among the atoms, and another division would give other shares.", "caution": "Some of these results are doubtful; see the notes after them.", "zero_of_the_shifts": "The blank only adds HfO₂ to HfO₂, which should shift nothing, yet its vacuum step lies 0.26 ± 0.05 V from that of the stack with no layer, for an unknown cause. So the zero of these shifts is unsure by about that much, and those from the blank were mostly more negative than the measured ones.", "threshold_shift_of_all_cells_V": {"mean": -0.391, "standard_error": 0.057, "cells": 126, "mean_from_the_stack_with_no_layer": -0.13}, "r2SCAN": {"vacuum_step_hafnia_less_silica_eV": -0.921, "slab_gap_eV": 1.445, "highest_filled_state_shares": {"O": 0.9, "Si": 0.0, "Hf": 0.02, "Ce": 0.07, "Dy": 0.01}, "lowest_empty_state_shares": {"O": 0.03, "Si": 0.0, "Hf": 0.0, "Ce": 0.97, "Dy": 0.0}, "threshold_shift_V": -0.444, "largest_force_left_eV_per_angstrom": 0.095, "dopants": {"Ce": {"effective_coordination_number": 5.22, "oxygen_bond_angstrom": 2.233, "share_of_its_oxygens_on_Si": 0.2, "share_of_its_oxygens_on_Hf": 0.72}, "Dy": {"effective_coordination_number": 6.23, "oxygen_bond_angstrom": 2.284, "share_of_its_oxygens_on_Si": 0.5, "share_of_its_oxygens_on_Hf": 0.58}}, "Si_O_Si_bridges": 43, "oxygens_on_one_Si": 10, "O_O_bonds": 0}, "structure_from_the_learned_potentials": {"cell_angstrom": [10.5, 10.5, 30.0], "elements": "O O O O O Si Si O Si Si Si Si O O O O O O Si O O O Si O Si Si O Si Si O O O O O O Si O O O O Si O O O O Si Si Si O O O Si Si Si O O O O O O O Si O O O Si O O Si Si O O Hf O O O Hf Hf O O O O Hf O O Hf O O Hf O Hf O O O Hf O O O O O Hf Hf O O O O O O O Hf O O O O O O O Hf Hf Hf Hf O O O O O Hf O O Hf Hf O O Hf Hf O O Hf Hf O Hf Hf O O O O Ce Dy O Ce O Ce O O O O Dy Ce O O O O Ce Ce O O O", "tags": "00011101110100101100001110110011101000110001010010101100001001111000111112211211212111211122221112222112222221121112112221112222221211211211122111111111111111111111111", "positions_angstrom": [[0.65, 7.372, 8.915], [7.923, 1.244, 9.144], [8.606, 9.774, 6.13], [9.553, 2.92, 10.289], [5.571, 0.307, 10.187], [8.181, 6.578, 10.196], [7.054, 9.508, 6.573], [5.108, 8.214, 10.864], [8.146, 2.808, 9.503], [5.481, 6.707, 11.363], [3.577, 5.791, 7.505], [4.78, 9.791, 11.215], [9.646, 9.429, 8.438], [1.666, 3.479, 5.578], [8.983, 7.997, 10.451], [0.365, 2.667, 7.677], [5.145, 9.753, 15.451], [2.573, 6.02, 11.631], [6.63, 6.561, 7.308], [2.725, 1.775, 7.2], [2.504, 6.864, 6.906], [7.392, 6.573, 8.753], [2.344, 2.072, 14.94], [8.562, 3.965, 12.546], [0.564, 9.887, 15.149], [6.426, 0.661, 8.881], [10.345, 6.226, 16.664], [9.682, 4.124, 11.382], [10.016, 9.482, 6.87], [9.395, 3.806, 5.806], [6.998, 3.244, 10.613], [9.325, 5.461, 10.499], [5.318, 10.167, 12.67], [0.58, 0.2, 6.687], [3.104, 6.907, 20.796], [1.262, 1.297, 7.69], [8.175, 3.65, 8.119], [7.003, 2.709, 5.879], [6.042, 3.349, 13.33], [4.857, 5.514, 10.454], [0.353, 3.848, 6.53], [1.536, 0.612, 9.118], [5.041, 6.431, 7.597], [3.193, 10.057, 10.935], [3.737, 4.37, 6.76], [3.21, 6.59, 13.039], [5.783, 1.675, 6.189], [3.136, 2.977, 6.195], [9.457, 2.249, 16.931], [4.432, 2.27, 5.462], [2.99, 5.716, 14.425], [7.929, 3.869, 6.532], [3.285, 5.108, 10.473], [1.726, 0.122, 10.632], [6.676, 9.743, 8.146], [6.801, 7.912, 6.404], [5.627, 1.62, 7.823], [6.175, 0.134, 5.747], [4.869, 6.404, 12.832], [0.434, 5.36, 7.147], [0.163, 8.031, 6.453], [10.287, 8.556, 9.635], [0.576, 9.441, 10.752], [7.068, 6.476, 11.339], [7.715, 8.143, 13.45], [0.928, 6.899, 7.359], [2.892, 5.455, 8.937], [7.207, 5.324, 6.422], [7.232, 3.046, 12.264], [1.896, 2.897, 11.966], [2.943, 3.56, 10.886], [2.594, 2.64, 13.4], [6.61, 3.179, 18.176], [1.486, 0.296, 22.526], [10.23, 8.401, 24.536], [3.359, 1.575, 20.882], [4.843, 5.788, 20.401], [3.233, 1.713, 23.009], [3.884, 1.76, 15.468], [6.717, 9.428, 20.649], [6.735, 0.343, 24.48], [5.405, 6.964, 15.416], [10.231, 6.961, 23.012], [10.213, 9.906, 13.761], [6.675, 1.534, 20.959], [8.629, 5.601, 20.378], [4.982, 8.076, 22.722], [5.872, 10.004, 18.364], [8.282, 0.335, 20.435], [3.115, 6.874, 17.094], [4.983, 9.549, 24.111], [8.494, 5.547, 22.526], [3.232, 0.344, 24.482], [8.479, 8.073, 22.724], [4.607, 0.446, 17.053], [10.22, 1.149, 20.694], [8.467, 6.953, 18.9], [6.729, 8.402, 24.538], [4.982, 2.827, 22.719], [6.734, 5.592, 24.481], [4.983, 4.299, 24.109], [1.362, 5.491, 20.374], [3.705, 4.1, 17.197], [10.235, 5.592, 24.486], [3.233, 5.594, 24.484], [3.233, 8.403, 24.536], [8.494, 0.296, 22.526], [1.485, 5.546, 22.527], [10.235, 0.341, 24.484], [6.87, 8.246, 18.993], [10.237, 6.743, 20.947], [8.483, 2.824, 22.724], [3.15, 4.434, 20.514], [3.486, 9.618, 20.184], [8.706, 9.586, 18.922], [1.482, 8.074, 22.725], [4.787, 1.748, 18.678], [3.273, 3.163, 18.991], [3.231, 6.964, 23.011], [6.73, 6.963, 23.012], [1.483, 9.549, 24.111], [1.188, 8.483, 15.605], [7.598, 8.46, 16.887], [10.227, 4.229, 20.514], [4.987, 0.3, 22.525], [10.235, 3.152, 24.533], [8.483, 9.548, 24.111], [6.731, 3.153, 24.535], [1.486, 2.824, 22.722], [1.485, 4.298, 24.111], [2.941, 8.084, 18.857], [3.235, 3.152, 24.535], [6.756, 6.51, 20.845], [5.083, 0.345, 20.341], [6.732, 1.714, 23.01], [8.156, 4.181, 18.978], [1.546, 3.206, 15.732], [8.486, 4.298, 24.11], [6.706, 8.443, 15.149], [1.647, 0.595, 14.981], [1.707, 0.304, 20.284], [10.234, 1.711, 23.009], [4.984, 5.549, 22.524], [5.365, 4.176, 19.365], [7.569, 10.39, 14.735], [3.277, 9.543, 17.396], [1.763, 5.247, 16.606], [5.809, 1.184, 14.138], [5.018, 7.323, 19.027], [10.118, 2.82, 18.756], [6.371, 1.654, 16.534], [10.157, 7.975, 17.749], [10.086, 10.086, 16.447], [1.383, 1.414, 11.533], [6.512, 4.387, 16.588], [7.97, 1.618, 18.865], [3.366, 8.272, 15.458], [5.051, 4.848, 15.312], [1.334, 6.75, 18.793], [1.16, 9.238, 19.17], [0.644, 3.948, 12.031], [1.437, 4.205, 18.613], [8.19, 0.438, 16.945], [8.454, 9.866, 12.705], [1.788, 1.67, 18.829], [2.905, 8.108, 13.323], [7.566, 1.459, 12.526]]}, "structure_after_r2SCAN": {"cell_angstrom": [10.5, 10.5, 30.0], "elements": "O O O O O Si Si O Si Si Si Si O O O O O O Si O O O Si O Si Si O Si Si O O O O O O Si O O O O Si O O O O Si Si Si O O O Si Si Si O O O O O O O Si O O O Si O O Si Si O O Hf O O O Hf Hf O O O O Hf O O Hf O O Hf O Hf O O O Hf O O O O O Hf Hf O O O O O O O Hf O O O O O O O Hf Hf Hf Hf O O O O O Hf O O Hf Hf O O Hf Hf O O Hf Hf O Hf Hf O O O O Ce Dy O Ce O Ce O O O O Dy Ce O O O O Ce Ce O O O", "tags": "00011101110100101100001110110011101000110001010010101100001001111000111112211211212111211122221112222112222221121112112221112222221211211211122111111111111111111111111", "positions_angstrom": [[0.65, 7.372, 8.915], [7.923, 1.244, 9.144], [8.606, 9.774, 6.13], [9.54, 2.908, 10.286], [5.589, 0.329, 10.198], [8.187, 6.592, 10.184], [7.054, 9.508, 6.573], [5.172, 8.269, 10.869], [8.138, 2.817, 9.491], [5.514, 6.753, 11.358], [3.577, 5.791, 7.505], [4.773, 9.826, 11.224], [9.646, 9.429, 8.438], [1.666, 3.479, 5.578], [8.988, 8.004, 10.432], [0.365, 2.667, 7.677], [5.145, 10.102, 15.397], [2.594, 6.083, 11.594], [6.63, 6.561, 7.308], [2.725, 1.775, 7.2], [2.504, 6.864, 6.906], [7.392, 6.573, 8.753], [2.319, 2.405, 14.894], [8.576, 4.051, 12.492], [0.546, 10.215, 15.059], [6.426, 0.661, 8.881], [10.231, 6.604, 16.577], [9.692, 4.159, 11.322], [10.016, 9.482, 6.87], [9.395, 3.806, 5.806], [6.993, 3.366, 10.534], [9.339, 5.473, 10.417], [5.263, 10.268, 12.678], [0.58, 0.2, 6.687], [3.029, 7.418, 20.624], [1.262, 1.297, 7.69], [8.175, 3.65, 8.119], [7.003, 2.709, 5.879], [6.006, 3.562, 13.223], [4.885, 5.567, 10.443], [0.353, 3.848, 6.53], [1.536, 0.612, 9.118], [5.041, 6.431, 7.597], [3.2, 10.063, 10.882], [3.737, 4.37, 6.76], [3.21, 6.748, 12.965], [5.783, 1.675, 6.189], [3.136, 2.977, 6.195], [9.438, 2.63, 16.773], [4.432, 2.27, 5.462], [2.924, 5.949, 14.372], [7.929, 3.869, 6.532], [3.317, 5.152, 10.463], [1.731, 0.141, 10.632], [6.676, 9.743, 8.146], [6.801, 7.912, 6.404], [5.627, 1.62, 7.823], [6.175, 0.134, 5.747], [4.863, 6.477, 12.815], [0.434, 5.36, 7.147], [0.163, 8.031, 6.453], [10.295, 8.56, 9.635], [0.572, 9.466, 10.751], [7.099, 6.495, 11.357], [7.718, 8.392, 13.396], [0.928, 6.899, 7.359], [2.892, 5.455, 8.937], [7.207, 5.324, 6.422], [7.197, 3.223, 12.186], [1.914, 2.964, 11.895], [2.982, 3.595, 10.829], [2.615, 2.844, 13.332], [6.538, 3.578, 18.093], [1.401, 0.862, 22.347], [10.145, 8.967, 24.357], [3.279, 2.109, 20.697], [4.766, 6.275, 20.237], [3.148, 2.279, 22.83], [3.865, 2.115, 15.394], [6.642, 9.928, 20.561], [6.649, 0.909, 24.302], [5.345, 7.309, 15.292], [10.146, 7.527, 22.833], [10.22, 10.265, 13.656], [6.597, 2.073, 20.754], [8.552, 6.066, 20.238], [4.896, 8.642, 22.543], [5.822, 10.45, 18.275], [8.204, 0.824, 20.27], [3.074, 7.287, 16.946], [4.897, 10.115, 23.932], [8.408, 6.113, 22.347], [3.147, 0.909, 24.303], [8.394, 8.639, 22.545], [4.569, 0.844, 16.952], [10.142, 1.657, 20.493], [8.372, 7.373, 18.741], [6.643, 8.968, 24.36], [4.897, 3.393, 22.54], [6.649, 6.158, 24.302], [4.898, 4.864, 23.93], [1.296, 5.994, 20.215], [3.721, 4.508, 17.032], [10.15, 6.158, 24.307], [3.148, 6.16, 24.305], [3.148, 8.969, 24.358], [8.408, 0.862, 22.347], [1.4, 6.112, 22.348], [10.15, 0.907, 24.305], [6.801, 8.695, 18.927], [10.153, 7.264, 20.749], [8.398, 3.39, 22.545], [3.082, 4.94, 20.375], [3.409, 10.13, 20.003], [8.631, 10.019, 18.81], [1.397, 8.64, 22.546], [4.723, 2.2, 18.524], [3.203, 3.618, 18.886], [3.146, 7.53, 22.832], [6.645, 7.529, 22.833], [1.398, 10.114, 23.932], [1.172, 8.793, 15.442], [7.526, 8.866, 16.803], [10.177, 4.737, 20.348], [4.902, 0.866, 22.347], [10.149, 3.718, 24.354], [8.398, 10.113, 23.932], [6.646, 3.719, 24.356], [1.4, 3.39, 22.543], [1.4, 4.864, 23.932], [2.881, 8.553, 18.684], [3.15, 3.718, 24.356], [6.679, 7.054, 20.663], [5.014, 0.831, 20.204], [6.647, 2.28, 22.831], [8.063, 4.595, 18.909], [1.524, 3.566, 15.635], [8.401, 4.864, 23.932], [6.667, 8.762, 15.073], [1.64, 0.918, 14.95], [1.627, 0.786, 20.118], [10.149, 2.277, 22.83], [4.899, 6.115, 22.346], [5.288, 4.636, 19.241], [7.544, 10.676, 14.598], [3.2, 9.967, 17.215], [1.643, 5.701, 16.446], [5.749, 1.43, 14.031], [4.939, 7.801, 18.866], [10.062, 3.291, 18.594], [6.327, 2.041, 16.366], [10.063, 8.399, 17.685], [10.037, 10.399, 16.328], [1.432, 1.454, 11.524], [6.529, 4.769, 16.503], [7.931, 2.054, 18.676], [3.359, 8.645, 15.302], [4.989, 5.153, 15.282], [1.283, 7.221, 18.616], [1.083, 9.719, 19.016], [0.661, 4.005, 11.943], [1.412, 4.668, 18.463], [8.148, 0.855, 16.776], [8.451, 10.094, 12.611], [1.716, 2.134, 18.663], [2.948, 8.284, 13.165], [7.465, 1.625, 12.42]]}, "notes_on_the_results": {"known_limit": "Where our DFT code holds a lanthanide's 4f shell in the core, it uses pslibrary's PAW files with an added f projector. That projector was set by agreement with VASP, so a repeat in VASP isn't wholly independent. "}, "run_times": ["melt and quench of 2 cells with the learned potential PET-MAD, 64 runs (167 atoms): 2,269 to 6,037 s each on 4 vCPUs (AMD EPYC, Intel Xeon).", "r²SCAN relaxation in our DFT code, 127 runs (167 atoms): 453 to 4,989 s each on 16 vCPUs (AMD EPYC, Intel Xeon).", "HSE06 single point in our DFT code, 4 runs (167 atoms): 740 to 1,771 s each on 16 vCPUs (Intel Xeon).", "r²SCAN relaxation in our DFT code, with no result as it passed its time limit: 21,604 s on 16 vCPUs (Intel Xeon)."]}